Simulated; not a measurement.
{"formula": "VCr2Si", "space_group": "P4_2/mmc", "property": "orbital make-up of the electronic states", "method": {"name": "r²SCAN, with Löwdin's projections of the states", "program": "our DFT code", "known_error": "In our tests on 61 crystals, our DFT code and VASP agreed within 0.05 eV on a centre and 1 point on a share nine times in ten, but another choice of orbitals often changes a share by 10 to 60% of itself, and typically moves a centre by 0.1 eV, or by 0.3 for an early metal's d and 0.7 for a metal's p."}, "notes": ["Our DFT code projects the states on free atoms' orbitals, made orthogonal by Löwdin's method, and our own script averages over energy, so counts and shares are approximate.", "A shell's centre is the mean energy of the middle 80% of its filled states, over all its element's atoms, and its marks are the means around their 10% and 90% points. Its count includes its share of the bonds, so a formally empty shell has one too.", "Energies are from the Fermi level, and states are counted down to −17 eV. A shell may have gaps between its marks, so its centre is a mean and needn't be a level. Weight in a distant band can pull a mark far out, and the centre too.", "Densities of states are of both spins, and are converged to about 5%, except beside narrow peaks and in dips. Those at the Fermi level are averaged over about 0.1 eV, so beside a steep edge they take in its tail.", "The rest of the states lies in shells that aren't named, such as most elements' outer s, or in no orbital, as between the atoms. Most metals' empty p shells aren't projected on, so their neighbours' counts and shares take in part of that weight.", "The remaining notes are on the crystal's structure and ground state.", "r²SCAN puts the magnetic metals Cr, Fe and Co too low in energy beside many of their compounds, so one that has been made can seem unstable, most of all where that element is among its competing phases."], "caution": "The crystal's structure or ground state is in some doubt; see the notes after the results.", "structure": {"cell": {"a": 4.551, "c": 4.529}, "sites": [["V", "2e", 0, 0, 0.25], ["Cr", "4k", 0.2524, 0.5, 0.5], ["Si", "2c", 0, 0.5, 0]], "relaxed_in": "r²SCAN", "starting_structure": "a calculated one from the Open Quantum Materials Database"}, "values": {"filled_shells": {"V 3d": {"electrons_per_atom": 4.1, "centre_eV": -2.11, "lower_mark_eV": -4.6, "upper_mark_eV": -0.6}, "Cr 3d": {"electrons_per_atom": 5.3, "centre_eV": -2.24, "lower_mark_eV": -4.6, "upper_mark_eV": -0.7}, "Si 3p": {"electrons_per_atom": 3.0, "centre_eV": -4.18, "lower_mark_eV": -5.9, "upper_mark_eV": -1.8}}, "states_at_the_fermi_level_per_eV_per_atom": 0.61, "mean_states_per_eV_per_atom_in_ranges_from_the_fermi_level": {"−1.5 to 0 eV": 0.98, "−0.3 to 0 eV": 0.5, "0 to 0.3 eV": 0.64, "0 to 1.5 eV": 0.92}, "shares_at_the_fermi_level_percent": {"Cr 3d": 62, "V 3d": 30, "Si 3p": 4, "the rest": 4}, "states_at_the_fermi_level_per_eV_per_atom_of_its_element": {"V 3d": 0.73, "Cr 3d": 0.76, "Si 3p": 0.092}}, "ground_state": {"method": "r²SCAN", "program": "our DFT code", "energy_above_hull_meV_per_atom": 35, "magnetic_order": "antiferromagnetic", "kind_of_order_is_decided_in_this_method": false}, "notes_on_the_results": {"notes": ["Within 1.5 eV of the Fermi level the density of states, per eV and atom and averaged over about 0.1 eV, is highest (1.61) at −0.90 eV. It stays above half of that from −1.63 to −0.68 eV, which reaches beyond those 1.5 eV. Within 1.5 eV of the Fermi level it is lowest (0.30) at −0.45 eV.", "The remaining notes are on the crystal's structure and ground state.", "The crystal lies 35 meV per atom above another structure of this formula, one built by analogy with a form of Mn₂VSi, in space group Fm-3m.", "The magnetic order is undecided, since the lowest states are too close to rank with confidence. DFT often gives a metal weak moments that the real one lacks, so this one's may not be real."]}, "run_times": {"this_property": ["Our DFT code, r²SCAN single point with density of states (8 atoms, 8×8×8 k-mesh, 15×15×15 k-mesh for the density of states, spin-polarised): 78 s on 16 vCPUs (AMD EPYC)."]}}